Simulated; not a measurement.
{"formula": "CrPt9Zn2", "space_group": "P4/mmm", "property": "magnetic ground state among collinear orders", "method": {"name": "r²SCAN", "program": "dft", "known_error": "On metals of V to Ni other than oxides and halides in our tests, it told rightly whether a magnet has a net moment or is an antiferromagnet in 82 of 96, made strong magnets' net moments 14% too large on average, and gave moments to 13 of 22 that have no magnetic order. Its competing phases and elements may have used any of our builds. Put on one zero, their energies agreed within 0.13 meV per atom in nine of ten, but about one magnetic run in fifty ended in another state."}, "notes": ["The moments are spins alone, and a site's is that within a sphere whose radius is about 0.4 of its atom's shortest bond.", "A label such as Pt4 counts that element's sites, in the structure's order.", "The values with spin–orbit coupling rest on a further run, with no atom moved and the spins started along c. All the others leave it out.", "Plain r²SCAN's moments in the antiferromagnetic metals that we tested were about right where the measured ones are large, but 1 to 2 μB too high where those are about 2 μB or less. Plain r²SCAN also gives moments, small or large, to many metals that have no magnetic order."], "caution": "Some of these results are doubtful; see the notes after them.", "values": {"magnetic_order": "antiferromagnetic", "kind_of_order_is_decided_in_this_method": true, "net_moment_μB_per_formula_unit": 0.0, "site_moments_μB": {"Cr": [2.96, -2.96], "Pt4": [0.04, -0.04, 0.0]}, "with_spin_orbit": {"sizes_of_spin_moments_μB": {"Cr": 2.96}}, "without_it_on_the_same_k_points": {"sizes_of_spin_moments_μB": {"Cr": 2.97}}, "list_of_orders": [{"order": "the ground state's order (spins opposed in half of the Cr–Cr pairs at 3.90 Å and none at 11.66 Å)", "energy_meV_per_magnetic_atom": -18.8}, {"order": "spins opposed in half of the Cr–Cr pairs at 3.90 Å and all at 11.66 Å", "energy_meV_per_magnetic_atom": -16.3}, {"order": "spins opposed in none of the Cr–Cr pairs at 3.90 Å and all at 11.66 Å", "energy_meV_per_magnetic_atom": -7.2}, {"order": "parallel spins", "energy_meV_per_magnetic_atom": 0}, {"order": "spins opposed in all of the Cr–Cr pairs at 3.90 Å and none at 11.66 Å", "energy_meV_per_magnetic_atom": 0.9}]}, "structure": {"cell": {"a": 3.909, "c": 11.597}, "sites": [["Cr", "1a", 0, 0, 0], ["Pt", "1c", 0.5, 0.5, 0], ["Pt", "2e", 0, 0.5, 0.5], ["Pt", "2h", 0.5, 0.5, 0.3327], ["Pt", "4i", 0, 0.5, 0.1649], ["Zn", "2g", 0, 0, 0.3356]], "relaxed_in": "r²SCAN", "starting_structure": "a calculated one from the Alexandria database"}, "ground_state": {"method": "r²SCAN", "program": "dft", "energy_above_hull_meV_per_atom": 0}, "notes_on_the_results": {"notes": ["By their coarse meshes of k-points, the list's energies can be several meV off.", "Spins are opposed in half of the Cr–Cr pairs at 3.91 Å and in all at 5.53 Å. The spins form alternating (100) layers, 3.9 Å apart.", "This is the lowest state found from seven collinear starts. The list's distances and energies, per Cr, are from rougher runs with fewer k-points, on the structure relaxed from parallel spins. With the two compared states relaxed and with the full k-points, this state lies 21 meV per Cr below parallel spins. The list leaves out further states, from +14.8 up."]}}